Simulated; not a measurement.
{"formula": "SnS", "space_group": "P2_12_12_1", "property": "surface energy and band edges", "of": {"face": "(0 0 1)", "terminations": ["Sn, with 2 S at 0.29 Å beneath it as cut", "S, with Sn at 0.20 Å beneath it as cut"]}, "method": {"name": "r²SCAN+rVV10 on a slab, with HSE06 for the band edges that are marked so", "program": "dft", "known_error": "We haven't tested such a face's values against measurement."}, "notes": ["The cut breaks 5.6 Sn–S (2.65 to 2.68 Å) bonds per nm², besides 5.6 Sn–S (3.28 to 3.33 Å) contacts, for the two new faces together.", "The slab's two sides differ, so its energy and stress are their means, and any pair of numbers is in the order of the terminations.", "The slab is bare and stoichiometric. A learned potential (PET-OMat) chose its cut and starting positions, from which r²SCAN+rVV10 relaxed it, with its middle held. A reconstruction may have been missed.", "The values leave out spin–orbit coupling.", "The remaining notes are on the crystal's structure and ground state.", "The gap in r²SCAN+rVV10 is typically 20 to 30% too narrow, by our tests."], "caution": "Some of these results are doubtful; see the notes after them.", "structure": {"cell": {"a": 5.95, "b": 6.033, "c": 11.292}, "sites": [["Sn", "4a", 0.2139, 0.0031, 0.0282], ["Sn", "4a", 0.2376, 0.4336, 0.7246], ["S", "4a", 0.146, 0.405, 0.9539], ["S", "4a", 0.163, 0.1452, 0.2512]], "relaxed_in": "r²SCAN+rVV10", "starting_structure": "a calculated one from the Alexandria database", "slab": {"atoms": 32, "thickness_A": 22.6, "surface_cell": {"a": 5.95, "b": 6.03, "gamma": 90.0}}}, "values": {"mean_surface_energy_J_per_m2": 0.38, "ionisation_energy_eV": null, "electron_affinity_eV": null, "mean_tensile_surface_stress_averaged_over_directions_N_per_m": 0.0, "outer_atoms_move_out_from_slab_middle_A": [{"Sn": -0.06}, {"S": -0.17}]}, "ground_state": {"method": "r²SCAN+rVV10", "program": "dft", "energy_above_hull_meV_per_atom": 24, "magnetic_order": "none"}, "notes_on_the_results": {"notes": ["Once relaxed, the slab seems to have an electric field inside, which tilts its levels from one face to the other. So its levels are unreliable, and aren't given as values.", "The surface stress isn't converged with thickness: a thinner slab gives -0.4 N/m.", "The remaining notes are on the crystal's structure and ground state.", "The crystal lies 24 meV per atom above another structure of this formula, a measured one (COD 8104281) in space group Pnma."]}, "run_times": {"this_property": ["The learned potential PET-OMat, first guess at the structure, which DFT may not use (16 atoms): 12 s on 4 vCPUs (Intel Xeon).", "The learned potential PET-OMat, screening and relaxations of candidate slabs, 3 runs (at most 128 atoms): from 73 s (1 face) to 8.7 min (12 faces) on 16 vCPUs (AMD EPYC), summing to 11 min.", "r²SCAN+rVV10 relaxation in a fixed cell, 7 runs (cell with vacuum): from 16 s (16 atoms, 9 k-points, 6 steps) to 2.3 min (48 atoms, 6 k-points, 5 steps) on 16 vCPUs (Intel Xeon), summing to 7.2 min.", "r²SCAN+rVV10 single point, 9 runs (cell with vacuum): from 13 s (16 atoms, 16 k-points) to 38 s (48 atoms, 8 k-points) on 16 vCPUs (Intel Xeon), summing to 4.3 min.", "r²SCAN+rVV10 single point, 5 runs: from 18 s (16 atoms, 6 k-points, cell with vacuum) to 43 s (32 atoms, 4 k-points, cell with vacuum) on 4 vCPUs (Intel Xeon), summing to 2.0 min.", "r²SCAN+rVV10 single point with band energies, 3 runs (cell with vacuum): from 83 s (32 atoms, 16 k-points, bands at 29 k-points) to 2.9 min (48 atoms, 8 k-points, bands at 14 k-points) on 16 vCPUs (Intel Xeon), summing to 5.8 min.", "r²SCAN+rVV10 single point with band energies, 2 runs (16 atoms, bands at 1 k-point): 15 s (18 k-points) and 25 s (75 k-points) on 4 vCPUs (Intel Xeon).", "HSE06 single point with band energies (16 atoms, 75 k-points, bands at 6 k-points): 40 s on 32 vCPUs (Intel Xeon).", "HSE06 single point, 3 runs (cell with vacuum): from 34 s (16 atoms, 6 k-points) to 2.1 min (32 atoms, 6 k-points) on 16 vCPUs (Intel Xeon), summing to 3.5 min.", "Together these used 9.1 vCPU-hours.", "These runs were for 4 cuts of its faces together."]}}